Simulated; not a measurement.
{"formula": "Na4SeO5", "space_group": "P-1", "property": "band gap", "method": {"name": "HSE06, without phonons or spin–orbit coupling, but for the values that name the coupling", "program": "dft", "known_error": "In our tests on 150 semiconductors to which it gave 1 to 4 eV, HSE06 missed the measured gap by 0.3 eV on average, and was up to about 1 eV too narrow in ionic ones."}, "notes": ["HSE06's band edges were sought on its k-mesh, at points where the ground state's bands lie at or near their edges, and where its own levels pointed to a narrower gap. So a place that symmetry doesn't fix is usually taken from those bands, and is only rough.", "Coordinates of k are in the reciprocal axes of the conventional cell."], "caution": "The crystal's structure or ground state is in some doubt; see the notes after the results.", "values": {"band_gap_eV": 3.38, "gap_type": "indirect", "valence_top_at": "near k = (−0.53, 0.15, 0.28)", "conduction_bottom_at": "Γ", "least_direct_gap_eV": 3.44, "least_direct_gap_at": "Γ", "band_gap_with_spin_orbit_eV": 3.39}, "structure": {"cell": {"a": 5.561, "b": 9.82, "c": 9.828, "alpha": 113.35, "beta": 96.34, "gamma": 95.92}, "sites": [["Na", "1a", 0, 0, 0], ["Na", "1h", 0.5, 0.5, 0.5], ["Na", "2i", 0.0015, 0.3982, 0.6009], ["Na", "2i", 0.0064, 0.8083, 0.2002], ["Na", "2i", 0.2372, 0.5497, 0.9358], ["Na", "2i", 0.2482, 0.9422, 0.5432], ["Na", "2i", 0.2687, 0.3581, 0.1544], ["Na", "2i", 0.2791, 0.1643, 0.3622], ["Na", "2i", 0.4949, 0.9009, 0.0956], ["Se", "2i", 0.2139, 0.7797, 0.755], ["Se", "2i", 0.484, 0.2952, 0.7335], ["O", "2i", 0.0523, 0.3511, 0.3422], ["O", "2i", 0.1186, 0.9464, 0.7719], ["O", "2i", 0.1355, 0.7738, 0.9263], ["O", "2i", 0.208, 0.6088, 0.1907], ["O", "2i", 0.2097, 0.1906, 0.6035], ["O", "2i", 0.3257, 0.7288, 0.5839], ["O", "2i", 0.3825, 0.318, 0.8982], ["O", "2i", 0.4001, 0.8773, 0.3167], ["O", "2i", 0.412, 0.4539, 0.7081], ["O", "2i", 0.4773, 0.157, 0.1521]], "relaxed_in": "r²SCAN", "starting_structure": "a calculated one from the Materials Project"}, "ground_state": {"method": "r²SCAN", "program": "dft", "energy_above_hull_meV_per_atom": 0, "band_gap_eV": 2.11, "magnetic_order": "none"}, "notes_on_the_results": {"notes": ["The gap with spin–orbit coupling is HSE06's, plus the 0.01 eV that the coupling adds to the gap in r²SCAN on this structure.", "The remaining notes are on the crystal's structure and ground state.", "Learned potentials relaxed some other structures of this formula and put them higher, and DFT didn't calculate them, so one may still be lower."]}, "run_times": {"this_property": ["HSE06 single point with band energies (40 atoms, 24 k-points, bands at 5 k-points): 44 s on 32 vCPUs (AMD EPYC).", "r²SCAN+SOC single point with band energies (40 atoms, 24 k-points, with a search for the band edges over many further k-points): 39 s on 16 vCPUs (AMD EPYC).", "Together these used 34 vCPU-minutes.", "Of these, the runs added for a study of the band edges with spin–orbit coupling (methods run: r²SCAN+SOC) used 10 vCPU-minutes.", "A calculation may also rest on runs that weren't added for it."]}}